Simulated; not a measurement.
{"formula": "C6H13InO3", "space_group": "P1", "property": "spin–orbit splittings at the band edges", "method": {"name": "r²SCAN with spin–orbit coupling", "program": "dft", "known_error": "In our tests on 11 semiconductors with no atom heavier than tellurium, r²SCAN's split-off energies were typically 5% under the measured ones (in Carrier and Wei, arXiv:cond-mat/0403409), while its gaps are usually too narrow, and its spin splittings have had only one test against measurement (Sakano et al., arXiv:1205.3005)."}, "notes": ["The bands, and so the gap, were made self-consistent with spin–orbit coupling, with no atom moved.", "Coordinates of k are in the reciprocal axes of the conventional cell.", "The remaining notes are on the crystal's structure and ground state.", "In a crystal of molecules, the gap in r²SCAN+rVV10 was typically 35 to 45% narrower than by G₀W₀ in our tests."], "structure": {"cell": {"a": 6.816, "b": 8.038, "c": 8.279, "alpha": 76.13, "beta": 84.44, "gamma": 86.77}, "sites": [["In", "1a", -0.0057, 0.005, 0.0008], ["In", "1a", 0.2885, 0.7656, 0.7551], ["H", "1a", 0.0224, 0.1822, 0.3476], ["H", "1a", 0.0279, 0.6312, 0.5945], ["H", "1a", 0.0107, 0.6576, 0.3079], ["H", "1a", -0.0184, 0.5576, 0.8133], ["H", "1a", 0.0363, 0.4974, 0.1933], ["H", "1a", 0.163, -0.006, 0.4256], ["H", "1a", 0.1392, 0.3131, 0.0259], ["H", "1a", 0.1682, 0.2022, 0.6014], ["H", "1a", 0.1725, 0.4783, 0.3697], ["H", "1a", 0.1723, 0.4576, 0.7051], ["H", "1a", 0.2811, 0.1376, 0.1358], ["H", "1a", 0.3134, 0.2006, 0.9153], ["H", "1a", 0.3608, 0.7335, 0.2242], ["H", "1a", 0.5542, 0.9326, 0.5041], ["H", "1a", 0.5122, 0.0463, 0.664], ["H", "1a", 0.5091, 0.3884, 0.6203], ["H", "1a", 0.6204, 0.5523, 0.4568], ["H", "1a", 0.5938, 0.2477, 0.0756], ["H", "1a", 0.604, 0.9366, 0.0476], ["H", "1a", 0.673, 0.8625, 0.692], ["H", "1a", 0.6857, 0.5199, 0.6683], ["H", "1a", 0.6921, 0.2234, 0.2745], ["H", "1a", 0.7014, 0.87, 0.2458], ["H", "1a", 0.7483, 0.7429, 0.0971], ["H", "1a", 0.7839, 0.3815, 0.0949], ["H", "1a", 0.9018, 0.9915, 0.4571], ["C", "1a", 0.0298, 0.0692, 0.4505], ["C", "1a", 0.0404, 0.1183, 0.616], ["C", "1a", 0.0973, 0.5798, 0.7102], ["C", "1a", 0.1154, 0.568, 0.2625], ["C", "1a", 0.2047, 0.1869, 0.0234], ["C", "1a", 0.2806, 0.6679, 0.1487], ["C", "1a", 0.4339, 0.5464, 0.0886], ["C", "1a", 0.5371, 0.9189, 0.6391], ["C", "1a", 0.6425, 0.4596, 0.5733], ["C", "1a", 0.6551, 0.3122, 0.1596], ["C", "1a", 0.7299, 0.874, 0.1129], ["C", "1a", 0.8654, 0.2302, 0.6608], ["O", "1a", 0.0565, 0.9754, 0.7471], ["O", "1a", 0.2122, 0.7838, 0.0119], ["O", "1a", 0.4847, 0.5547, 0.9414], ["O", "1a", 0.5092, 0.4311, 0.2112], ["O", "1a", 0.7991, 0.3435, 0.5321], ["O", "1a", 0.7972, 0.219, 0.8047]], "relaxed_in": "r²SCAN+rVV10", "starting_structure": "a measured one from the Crystallography Open Database"}, "values": {"r²SCAN_gap_without_the_coupling_eV": 4.27, "r²SCAN_gap_with_the_coupling_eV": 4.27, "valence_top_at": "near k = (−0.08, 0.42, 0.5)", "conduction_bottom_at": "Γ", "valence_spin_splitting_meV": 5, "valence_spin_splitting_coefficient_α_eV_Å": "under 0.05", "conduction_spin_splitting_meV": 0, "conduction_spin_splitting_coefficient_α_eV_Å": "under 0.05"}, "ground_state": {"method": "r²SCAN+rVV10", "program": "dft", "energy_above_hull_meV_per_atom": 198, "magnetic_order": "none"}, "notes_on_the_results": {"notes": ["Without the coupling, neither edge is a threefold level that lies clear of the other bands, so no split-off energy is given.", "Spins at the valence edge: the band's two branches lie 5.0 meV apart. The edge lies 0.101 Å⁻¹ from the zone-boundary point k = (0, 0.5, 0.5), where time reversal makes them meet, and under 1 meV higher than the band there. Near that point they have no splitting that is linear in k, or one with a coefficient under 0.05 eV Å. The fit gives about 0.028, which is too small to be resolved here.", "Spins at the conduction edge: the band's two branches lie within 1 meV of each other. Near Γ they have no splitting that is linear in k, or one with a coefficient under 0.05 eV Å. The fit gives about 0.005, which is too small to be resolved here.", "The remaining notes are on the crystal's structure and ground state.", "Its volume ends 7% smaller than in the measured structure from which it began. The calculation leaves out thermal and zero-point expansion."]}, "run_times": {"this_property": ["r²SCAN single point, 2 runs (46 atoms): 13 s (24 k-points) and 53 s (96 k-points) on 16 vCPUs (Intel Xeon).", "r²SCAN single point with band energies, 2 runs (46 atoms, 24 k-points): 19 s (bands at 106 k-points) and 25 s (bands at 29 k-points) on 16 vCPUs.", "r²SCAN+SOC single point with band energies (46 atoms, 24 k-points, with a search for the band edges over many further k-points): 3.9 min on 16 vCPUs (Intel Xeon).", "Together these used 92 vCPU-minutes."]}}